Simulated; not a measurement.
{"formula": "Rb2U2SnTe6", "space_group": "C2/m", "property": "band gap", "method": {"name": "HSE06, without phonons or spin–orbit coupling", "program": "dft", "known_error": "We have no test on such magnets, and in our tests on four magnetic dioxides of actinides HSE06 missed the measured gap by 0.3 eV on average."}, "notes": ["Whether the gap is direct is judged in the zone of the magnetic cell, which is twice as large as the crystal's primitive cell and folds its bands.", "Spin–orbit coupling, which is left out, splits a partly filled f shell, and may change this gap markedly.", "The remaining notes are on the crystal's structure and ground state.", "A partly filled 5f shell has several states in r²SCAN, and a calculation can end in one that is up to 0.1 eV per atom above the lowest, with another gap and another ranking of the magnetic orders.", "The ground state's moments on uranium are the spins alone, without the orbital moments that spin–orbit coupling brings. The real moments on uranium, and their order, may be quite different, or they may vanish.", "r²SCAN+rVV10 can choose the wrong magnetic order, or give one to a crystal that really has none."], "caution": "The crystal's structure or ground state is in some doubt; see the notes after the results.", "values": {"band_gap_eV": 1.42, "gap_type": "direct", "least_direct_gap_eV": 1.42, "band_gap_with_spin_orbit_eV": null}, "structure": {"cell": {"a": 7.754, "b": 13.522, "c": 8.876, "beta": 106.3}, "sites": [["Rb", "4g", 0, 0.1619, 0], ["U", "4h", 0, 0.3326, 0.5], ["Sn", "2c", 0, 0, 0.5], ["Te", "4i", 0.2836, 0, 0.2977], ["Te", "8j", 0.2379, 0.1707, 0.7002]], "relaxed_in": "r²SCAN+rVV10", "starting_structure": "a calculated one from the Alexandria database"}, "ground_state": {"method": "r²SCAN+rVV10", "program": "dft", "energy_above_hull_meV_per_atom": 25, "band_gap_eV": 0.41, "band_gap_with_spin_orbit_eV": 0.36, "magnetic_order": "antiferromagnetic"}, "notes_on_the_results": {"notes": ["HSE06 with spin–orbit coupling isn't set up here for magnets. The change that the coupling makes in r²SCAN+rVV10 would leave a gap of 1.37 eV, but what it does to this partly filled shell there needn't hold in HSE06.", "The remaining notes are on the crystal's structure and ground state.", "The ground state's band edges weren't searched for again with spin–orbit coupling, so its gap with that may be too wide."]}, "run_times": {"this_property": ["HSE06 single point with band energies, 2 runs (22 atoms, 9 k-points, bands at 11 k-points, spin-polarised): 27 to 60 min each on 32 vCPUs (Intel Xeon).", "PBEsol+U single point, 2 runs (22 atoms, 4 k-points, spin-polarised): 45 to 76 s each on 4 vCPUs (Intel Xeon).", "PBEsol+U search for the lowest filling of the orbitals (22 atoms, 4 k-points, spin-polarised, light settings): 25 min on 4 vCPUs (Intel Xeon).", "Together these used 48 vCPU-hours."]}}